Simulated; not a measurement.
{"step": "MoO2I2* → MoOI2* + O*", "covered_by": "H*, 12 in the cell, or 10.7 a nm²", "face": "Mo(110)", "about": "Part of a network of reactions for the thermal atomic layer deposition of Mo on itself. The slab was cut from the crystal at rev-vdW-DF2's lattice (a = 3.149 Å), and is 6.7 Å thick, with its lowest 50% of atoms held. In rev-vdW-DF2's tests of this slab with Cl, CO and an adatom, a finer k-mesh than the energies' moved an energy of adsorption by up to 0.03 eV (1.5%), a wider cell (where the site was the same) by 0.02 eV (0.8%), and more held layers by 0.02 eV (0.9%), where the percentages are of those energies' mean size. ", "method": "Plane-wave PAW DFT in our DFT code. rev-vdW-DF2 made the structures and vibrations, from starts that learned potentials proposed, and r²SCAN+rVV10, optB88-vdW and RPBE are single points on those structures. optB88-vdW is close kin to rev-vdW-DF2, so their agreement shows little. RPBE has no dispersion, so it binds large fragments too weakly, to the slab and to each other. A star marks what is adsorbed. Energies are electronic, with no zero-point energy unless they say so. PET-MAD ran with D3 dispersion. The slab is Mo64, with its lowest 32 atoms held, in a cell of 1.12 nm² by 22.5 Å, with a dipole correction. Its k-mesh is 2×2 shifted for structures and 3×3 for energies, which are extrapolated from a Gaussian smearing of 0.2 eV. Each energy had a search for lower electronic states. rev-vdW-DF2's also tested for a magnet, and the other methods have spin only where it found one. In a bond or a structure the slab's atoms are marked (s) and the layer's (l), and z is from the slab's highest atom under the layer alone. Atoms count as bonded within 1.22 times the sum of their covalent radii plus 0.1 Å, and hollows of different stacking aren't told apart. Wavenumbers are with the slab held still, so by the reduced mass the stretch of a bond to one of its atoms is too low, by up to about half where that atom is much the lighter. The layer is held still too, so the stretch of a heavy atom's bond to one of its light atoms can be several times too low. The layer's copies are spectators, and whatever the equation names is added to them. Every structure has that same count, which stay whole on the slab but are arranged anew, and its energy is taken against the layer alone, as its own search arranged it, which needn't be the lowest way. What is added can squeeze the spectators into the rest of a small cell, which can cost more than on a wide face at this coverage. Only a metal atom that is added, bare or in a complex, may bond to spectators, and not if one of its ligands is their like. Any other bond to one counts as another species, and so as another step. Whether such a layer would form, or last at a process's temperature, isn't tested here. Each reactant and product is at its lowest found, in a cell of its own with the whole layer. But MoO2I2* was sought by landing the free molecule, so a lower form may lie behind a barrier. A path may pass through such a form, and the values still count from the given one.", "the_layer_alone_in_rev-vdW-DF2": {"copies_by_their_bonds": {"H to 3 Mo": 12}}, "search": "The learned potential PET-MAD began 18 scans and 40 guesses with the bonds half made, tried tops in 64 further arrangements of the spectators, and refined the lowest. DFT tried 2 of its lowest paths, and a lower one may exist. Moves between sites, of the spectators too, are taken to be faster than the step.", "known_errors": ["Against 15 barriers of small molecules on Ru, Rh, Ir and NiAl, derived from measurements (three are those of functionals that match molecular beams, one of them RPBE), the mean absolute error was 0.41 eV (46% of the mean size) in rev-vdW-DF2, 0.50 (55%) in r²SCAN+rVV10, 0.35 (39%) in optB88-vdW and 0.16 (18%) in RPBE. On average rev-vdW-DF2 put the 7 from the gas 0.56 eV (77%) too low, the 5 splittings on the surface 0.29 eV (31%) too low and the 3 recombinations 0.28 eV (22%) too high. In rev-vdW-DF2, 29 differences between them of over 0.2 eV (0.87 on average) were 58% off, and 86% had the right sign. So rev-vdW-DF2 missed our pass mark (0.2 eV and 25%, with differences under 50% off and 85% right in sign). RPBE met it. Trends between faces are barely tested. No measured case had a halogen, a precursor or a large ligand, or was on Mo or a silicide.", "In all 26 whole reactions that were checked against tabulated enthalpies (of metal halides, carbonyls and RuO₄), all four methods put the way from the gaseous precursor to the film too far uphill, by a mean 1.6 to 1.9 eV a molecule (47% to 57% of the mean size). Their spread doesn't show this error, and how it's shared among the steps is unknown.", "That check is of clean faces. Among spectators only two values were checked, water's binding among O on Ru and CO's barrier to burning among O on Rh (with 0.44 of a layer, against the measured 0.5), and the mean absolute error was 0.18 eV (20% of the mean size) in rev-vdW-DF2, 0.33 (37%) in r²SCAN+rVV10, 0.18 (21%) in optB88-vdW and 0.27 (30%) in RPBE. These are too few for a pass.", "A lower arrangement may exist. A fragment that is no step's reactant has seldom had such a start.", "Of 161 random states and tops on covered faces, a search twice as long from another seed found one lower by over 0.1 eV for 29 (18%), by 1.12 eV at most, and only a higher one for 25. It found one for 1 of the 2 that had none.", "In 14 random cases with no spin in the narrower cells, VASP's r²SCAN+rVV10 gave the saddles' heights over their two ends within 0.008 eV of this program's on average (1.0% of their mean size), and 0.04 eV at worst."], "outcome": "The top is a saddle that was converged on DFT's forces, with a negative curvature along its mode. DFT relaxations from its two sides gave the structures before and after it. Those could stop at 0.05 eV/Å, so either may be a shelf and no true minimum.", "top_above_the_reactants_eV": {"covered": {"rev-vdW-DF2": 0.25, "r²SCAN+rVV10": 0.21, "optB88-vdW": 0.23, "RPBE": 0.33, "range": "0.12 eV, 47% of their mean size (0.04 eV without RPBE)"}, "clean": {"rev-vdW-DF2": 0.42, "r²SCAN+rVV10": 0.45, "optB88-vdW": 0.4, "RPBE": 0.38}}, "top_above_the_free_molecule_eV": {"covered": {"rev-vdW-DF2": -4.31, "r²SCAN+rVV10": -4.86, "optB88-vdW": -4.25, "RPBE": -2.06, "range": "2.80 eV, 72% of their mean size (0.61 eV without RPBE)", "signs": "agree"}, "clean": {"rev-vdW-DF2": -5.86, "r²SCAN+rVV10": -6.55, "optB88-vdW": -5.74, "RPBE": -3.64}}, "rise_of_the_top_from_the_clean_face_eV": {"rev-vdW-DF2": 1.55, "r²SCAN+rVV10": 1.69, "optB88-vdW": 1.5, "RPBE": 1.58, "range": "0.19 eV, 12% of their mean size (0.19 eV without RPBE)", "signs": "agree"}, "entrance": "PET-MAD pressed the molecule through the layer onto the slab and lifted it off in several ways, and DFT relaxed only the highest point of the lowest one or two, with the height of its centre held and springs that keep its bonds from stretching far, which can raise it. A point whose layer then moved by over 0.8 Å is passed over, so the easiest way in may be lower. It lay 2.0 Å from the slab, and at -1.19 eV against the free molecule in rev-vdW-DF2. So no clear barrier over the gas was seen, but the potential may hide one further in. In rev-vdW-DF2 it takes 1.1 eV/Å to hold it there, so it's on a steep slope, and the top lies elsewhere.", "rates": {"about": "By transition-state theory, at kT/h over the highest in free energy of the top and the two sides, with no tunnelling, diffusion or count of equivalent paths. Where two fragments meet, a constant is per site, and is to be multiplied by both coverages. The adsorbate's atoms vibrate harmonically on a rigid slab, with imaginary modes and those under 50 cm⁻¹ raised to that, which understates the entropy of what is loosely bound. They leave out the layer's own vibrations and the entropy of its arrangements. The products apart have no energy here, so no rise to them is counted.", "°C": [200, 300, 400], "forward": {"rev-vdW-DF2_zero_point_change_to_the_top_eV": -0.02, "rev-vdW-DF2_prefactor_over_the_top_at_300_°C_per_s": "5.2e+12", "log10_rate_constant_per_s": {"rev-vdW-DF2": [10.2, 10.7, 11.0], "r²SCAN+rVV10": [10.6, 11.0, 11.3], "optB88-vdW": [10.4, 10.8, 11.1], "RPBE": [9.4, 10.0, 10.4], "range": [1.2, 1.0, 0.9], "range_without_RPBE": [0.4, 0.3, 0.3]}}, "from_the_gas": {"about": "Of an ideal gas that is trapped at every collision, and then either leaves or takes this step, on 15 sites a nm². It assumes a free way to where the path begins, which may be a ready hole in the layer, so the real chance may be orders of magnitude lower.", "collisions_per_site_and_s_at_10_Pa": [4100.0, 3800.0, 3500.0], "log10_chance_per_collision_if_the_way_in_is_free": {"rev-vdW-DF2": [0.0, 0.0, 0.0], "r²SCAN+rVV10": [0.0, 0.0, 0.0], "optB88-vdW": [0.0, 0.0, 0.0], "RPBE": [0.0, 0.0, 0.0], "range": [0.0, 0.0, 0.0], "range_without_RPBE": [0.0, 0.0, 0.0]}}}, "in_rev-vdW-DF2": {"apart": {"MoO2I2*": "Mo to 4 Mo; I to 3 Mo; O to 2 Mo; O to 3 Mo"}, "along_the_path": {"before": {"eV_against_the_top_on_the_structures_mesh": -0.03, "parting_Mo1–O5_Å": 2.28, "bonded": "Mo to 4 Mo; I to 1 Mo; I to 2 Mo; O to 3 Mo (×2)"}, "top": {"eV_against_the_top_on_the_structures_mesh": 0.0, "parting_Mo1–O5_Å": 2.59, "bonded": "Mo to 4 Mo; I to 1 Mo (×2); O to 3 Mo (×2)"}, "after": {"eV_against_the_top_on_the_structures_mesh": -0.59, "parting_Mo1–O5_Å": 3.93, "bonded": "Mo to 4 Mo; I to 2 Mo; O to 3 Mo (×2)"}}, "at_the_top": {"bonds_to_the_slab_Å": {"Mo1–Mo(s)": [2.43, 2.52, 3.15, 3.35], "I2–Mo(s)": [3.17], "I3–Mo(s)": [2.97], "O4–Mo(s)": [2.03, 2.2, 2.21], "O5–Mo(s)": [2.04, 2.08, 2.15]}, "own_bonds_Å": {"Mo1–I2": 2.67, "Mo1–I3": 2.73, "Mo1–O4": 2.11}, "bader_charge_e": -2.04, "bader_charges_e": {"Mo1": 0.78, "I2": -0.36, "I3": -0.32, "O4": -1.09, "O5": -1.06}, "work_function_eV": {"the_layer_alone": 4.84, "with_it": 4.76}, "wavenumbers_cm-1": "40i 41 45 51 73 78 138 194 230 247 320 381 416 480 510", "to_the_nearest_spectators_Å": ["O4–H(l) 2.78", "O5–H(l) 2.81", "O5–H(l) 2.89"], "structure_Å": "Mo1 0.00 0.00 1.97; I2 1.89 1.42 3.23; I3 -2.38 0.98 2.88; O4 -0.96 -1.76 1.31; O5 1.73 -1.80 1.28; Mo(s) 0.50 -1.05 -0.17; Mo(s) -0.39 1.56 0.03; Mo(s) 2.30 1.54 0.09; Mo(s) -2.26 -0.95 -0.02; Mo(s) -3.13 1.58 0.07; Mo(s) -1.25 -3.54 0.03; Mo(s) 1.51 -3.56 0.06; Mo(s) 3.22 -1.06 0.02; H(l) -3.72 -1.96 1.09; H(l) 4.53 -1.94 1.09; H(l) 2.80 -4.48 1.12"}}, "doubts": ["Some of these results are doubtful; see the notes after them."], "notes_on_the_results": {"doubts": ["On PET-MAD 12 of 56 starts of MoO2I2* broke up, so it may split where it reaches the slab, as most of those starts put it in a ready hole in the layer. Its state is only the lowest that stayed whole.", "On PET-MAD 109 of 112 starts of MoO2I2* on the clean face broke up, so it may split as it lands. Its state is only the lowest that stayed whole."]}, "run_times": ["a search for a fragment's layers with the learned potential PET-MAD (90 atoms): 822 s on 16 vCPUs (AMD EPYC).", "anneals by molecular dynamics, and relaxations with a learned potential, and not DFT (76 atoms): 95 s on one shared H100.", "relaxations with a learned potential, and not DFT (76 atoms): 1 s on one shared H100.", "rev-vdW-DF2 relaxation of a slab in our DFT code, 4 runs (76 atoms): 32 to 35 s each on 16 vCPUs (AMD EPYC).", "rev-vdW-DF2 single point on a slab in our DFT code, with a search for lower electronic states, 3 runs (76 to 81 atoms): 19 to 541 s each on 16 vCPUs (AMD EPYC, Intel Xeon).", "a search for a fragment's poses with the learned potential PET-MAD (69 atoms): 658 s on 16 vCPUs (AMD EPYC).", "a search for a step's saddles with the learned potential PET-MAD, 2 runs (69 to 81 atoms): 846 to 877 s each on 16 vCPUs (AMD EPYC, Intel Xeon).", "a search for a fragment's poses among spectators with the learned potential PET-MAD (81 atoms): 465 s on 16 vCPUs (AMD EPYC).", "rev-vdW-DF2 search for a saddle and its ends in our DFT code, with the learned potential PET-MAD choosing the steps (81 atoms): 6,738 s on 16 vCPUs (Intel Xeon).", "r²SCAN+rVV10 single point on a slab in our DFT code, with a search for lower electronic states, 2 runs (76 to 81 atoms): 212 to 434 s each on 16 vCPUs (AMD EPYC, Intel Xeon).", "optB88-vdW single point on a slab in our DFT code, with a search for lower electronic states, 2 runs (76 to 81 atoms): 38 to 106 s each on 16 vCPUs (AMD EPYC, Intel Xeon).", "RPBE single point on a slab in our DFT code, with a search for lower electronic states, 2 runs (76 to 81 atoms): 43 to 81 s each on 16 vCPUs (AMD EPYC, Intel Xeon).", "rev-vdW-DF2 force constants of an adsorbate by finite differences in our DFT code (81 atoms): 856 s on 16 vCPUs (Intel Xeon)."]}